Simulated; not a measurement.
{"formula": "GaZrSbO6", "space_group": "P4_2nm", "property": "electric field gradients and quadrupole couplings", "method": {"name": "r²SCAN", "program": "dft", "known_error": "In our tests on 74 crystals, 83 quadrupole couplings of various elements lay typically 10% from the measured ones, and within 25% four times in five, though small ones can be far off."}, "notes": ["The gradients are for atoms at rest. Vzz is the tensor's principal value of largest size. A coupling is the size of eQVzz/h, for the isotope's tabulated quadrupole moment Q (Stone, IAEA, INDC(NDS)-0833, 2021). A site's number counts its element's sites in the structure's order.", "Spin–orbit coupling is left out, which can move the gradients at and beside Sb. In our tests it moved some heavy elements' by next to nothing, and Bi's in Bi₂Se₃ by over half.", "The remaining notes are on the crystal's structure and ground state.", "The gap in r²SCAN is typically 20 to 30% too narrow, by our tests."], "caution": "Some of these results are doubtful; see the notes after them.", "values": {"sites": {"Ga": {"Vzz_1e21_V_per_m2": 1.63, "asymmetry": 0.95, "isotope": "69Ga", "quadrupole_coupling_size_MHz": 6.73, "highest_NQR_line_MHz": 3.84}, "Zr": {"Vzz_1e21_V_per_m2": 7.82, "asymmetry": 0.3, "isotope": "91Zr", "quadrupole_coupling_size_MHz": 33.3, "highest_NQR_line_MHz": 9.81}, "Sb": {"Vzz_1e21_V_per_m2": -4.27, "asymmetry": 0.12, "Vzz_axis": "along c", "isotope": "121Sb", "quadrupole_coupling_size_MHz": 56.1, "highest_NQR_line_MHz": 16.8}, "O1": {"Vzz_1e21_V_per_m2": 8.03, "asymmetry": 0.8, "isotope": "17O", "quadrupole_coupling_size_MHz": 4.97, "highest_NQR_line_MHz": 1.36}, "O2": {"Vzz_1e21_V_per_m2": 9.41, "asymmetry": 0.71, "isotope": "17O", "quadrupole_coupling_size_MHz": 5.83, "highest_NQR_line_MHz": 1.62}, "O3": {"Vzz_1e21_V_per_m2": 9.33, "asymmetry": 0.61, "isotope": "17O", "quadrupole_coupling_size_MHz": 5.78, "highest_NQR_line_MHz": 1.63}}}, "structure": {"cell": {"a": 4.706, "c": 9.338}, "sites": [["Ga", "2a", 0, 0, 0], ["Zr", "2a", 0, 0, 0.3316], ["Sb", "2a", 0, 0, 0.6668], ["O", "4c", 0.1866, 0.1866, 0.8327], ["O", "4c", 0.1992, 0.1992, 0.5075], ["O", "4c", 0.2007, 0.2007, 0.161]], "relaxed_in": "r²SCAN", "starting_structure": "a calculated one from the Alexandria database"}, "ground_state": {"method": "r²SCAN", "program": "dft", "energy_above_hull_meV_per_atom": 49, "magnetic_order": "none"}, "notes_on_the_results": {"notes": ["By Löwdin's projections, Sb's p orbital along the axis of Vzz holds 0.58 electrons, and the two across it 0.58 each on average. These counts move charge from anions to cations, so they compare only between sites with like neighbours, and to about 0.03 electron. In our tests an imbalance of under 0.2 electron followed the gradient poorly.", "Where the asymmetry is near 1, Vzz's sign and axis say little."]}, "run_times": {"this_property": ["r²SCAN single point with electric field gradients (18 atoms, 192 k-points): 26 s on 4 vCPUs (AMD EPYC).", "r²SCAN single point (18 atoms, 192 k-points): 33 s on 4 vCPUs (AMD EPYC).", "Together these used 3.9 vCPU-minutes."]}}